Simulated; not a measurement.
{"material": "Fm-3m LaSb(100) on Pnma Pd₃B(110)", "family": "joints between two conductors", "design": {"substrate": "Pd3B", "film": "LaSb", "fit": 1}, "method": "One abrupt interface between two stoichiometric slabs in vacuum, at 0 K, with the film strained to the substrate. Indices are on the axes of each space group's standard setting. Each crystal was relaxed beforehand in r²SCAN+rVV10 in VASP. The learned potential PET-MAD ranked its faces and endings, and with D3 chose the arrangement, and but for magnetic metals and some other magnets set the film's thinning and inner displacements and each slab's far face, which DFT holds as they are. r²SCAN+rVV10 in our DFT code (PAW, 480 eV, dipole correction) relaxed up to 6 Å on each side of the interface, and the same atoms of each slab alone, for up to three pairs of endings. The values are those of the pair with the highest work of separation less the cost of its two cuts, which is the potential's less what the bare slabs gain in DFT.", "check_against_measurements": {"summary": "The works were compared with published values for 30 pairs. The 6 pairs of solid elements, whose values rest on estimated surface energies, were 0.27 J/m² off (root mean square), but the 24 of a metal on a carbide, nitride or boride, mostly measured as liquid drops and then raised by 28% (the median by which the solid metals' calculated surface energies exceed their liquids' measured surface tensions), were 1.3 J/m² too high on average, and their differences hardly beat predicting none (1.15 against 1.26 J/m²). The work functions of 41 faces, nearly all of elements, were 0.31 eV off, and 0.11 eV too low on average. Works between other compounds, and the distance, are unchecked. About a fifth of the library was added after this comparison: most of its magnets, ordered alloys and semimetals, every crystal of over 24 atoms, and those with Pr, Nd or a noble gas.", "properties": {"work of separation": {"bar": "missed, with an error in a change of 1.18 J/m², against a bar of 0.45 and 1.44 for predicting no change", "least_change_taken_as_resolved": "1.45 J/m²"}, "contact potential": {"bar": "missed, with an error in a change of 0.41 eV, against a bar of 0.30 and 0.82 for predicting no change", "least_change_taken_as_resolved": "0.45 eV"}}}, "warnings": ["Nothing tests how far the two crystals would react in time, or whether this interface could be grown. Other faces, endings or oxygen contents can give very different values."], "caution": "Some of these results are doubtful; see the notes after them.", "substrate": {"formula": "Pd3B", "space_group": "Pnma", "lattice_lengths_A": [5.474, 7.608, 4.852], "face": "(110)", "cells_in_the_ending": 1, "outer_planes_before_relaxing": "PdB, Pd₃ at 0.6 Å, Pd at 0.8 Å, PdB at 1.2 Å", "on_the_relaxed_bare_face": "each element's outermost atom lies at a depth of 0.0 Å for Pd and 0.3 Å for B", "bare_work_function_eV": 4.96}, "film": {"formula": "LaSb", "space_group": "Fm-3m", "lattice_lengths_A": [6.539, 6.539, 6.539], "face": "(100)", "cells_in_the_ending": 1, "outer_planes_before_relaxing": "LaSb, LaSb at 3.3 Å", "on_the_relaxed_bare_face": "each element's outermost atom lies at a depth of 0.0 Å for Sb and 0.1 Å for La", "note": "The lattice lengths are the unstrained crystal's, and the bare levels the strained film's.", "bare_work_function_eV": 3.95}, "fit": "2 cells of LaSb(100) on 1 of Pd₃B(110), with [011] along [001], in 45.5 Å² and 64 atoms; the film is strained by +4.9% and +1.4% in the plane and −0.6% along its normal", "values": {"work_of_separation_J_per_m2": 2.3, "shortest_distance_across_A": 2.48, "contact_potential_eV": -1.01}, "standard_errors": {"contact_potential_eV": 0.12}, "definitions": {"work_of_separation_J_per_m2": "The energy to part the interface into two relaxed slabs, with the film still strained.", "shortest_distance_across_A": "The shortest distance between an atom of the substrate and one of the film.", "contact_potential_eV": "The film's work function less the substrate's, on the bare faces that join.", "standard_errors": "Rough allowances for tied endings, a field in a slab, charge in r²SCAN's bands or a semimetal's gap on the k-mesh. They aren't statistical, and leave out the method's own error."}, "search": ["the learned potential PET-MAD, with D3's dispersion, relaxed 30 placings of 3 pairs of endings, and has a work of separation of 2.28 J/m² for this one", "Pd₃B ends, before relaxing and in one cell of its face, in PdB, Pd₃ at 0.6 Å, Pd at 0.8 Å, PdB at 1.2 Å", "LaSb ends, before relaxing and in one cell of its face, in LaSb, LaSb at 3.3 Å"], "other_endings": ["in the same DFT with Pd₃B ending in Pd, PdB at 1.0 Å, Pd₃ at 1.5 Å, Pd at 1.8 Å, which ranks 0.10 J/m² behind: contact potential −0.76 eV and work of separation 2.33 J/m², with a bare work function of 4.71 eV for Pd₃B and Sb–Pd nearest across (its joined cell's furthest atom, of B, moved 0.46 Å)", "in the same DFT with Pd₃B ending in B, Pd₃ at 0.4 Å, Pd at 0.7 Å, PdB at 1.1 Å, which ranks 0.15 J/m² behind: contact potential −0.97 eV and work of separation 2.27 J/m², with a bare work function of 4.92 eV for Pd₃B and Sb–B nearest across (its joined cell's furthest atom, of B, moved 0.27 Å)"], "bonding": "shortest distance across 2.48 Å (Sb–B, the film's atom first); contacts within 1.17 times their covalent radii and 0.7 Å of both atoms' shortest: Sb–B 2.2 per nm² at 2.48 Å, Sb–Pd 11.0 per nm² at 2.67–2.96 Å, La–Pd 13.2 per nm² at 2.86–3.26 Å, La–B 4.4 per nm² at 3.14–3.15 Å", "structure": {"cell_A": [[4.852, 0.0, 0.0], [0.0, 9.373, 0.0], [0.0, 0.0, 38.4]], "symbols": "Pd B Pd Pd Pd Pd B Pd Pd B Pd Pd Pd Pd B Pd Pd B Pd Pd Pd Pd B Pd Pd B Pd Pd Pd Pd B Pd Pd B Pd Pd Pd Pd B Pd Pd B Pd Pd Pd Pd B Pd La Sb La Sb La Sb La Sb La Sb La Sb La Sb La Sb", "substrate_atoms": 48, "positions_from_the_learned_potential_A": [[0.99, 3.73, 7.29], [2.15, 2.16, 7.63], [1.62, 6.48, 7.75], [4.05, 8.05, 7.89], [1.61, 0.14, 7.86], [4.1, 1.64, 7.99], [4.58, 6.13, 8.4], [3.38, 4.35, 8.41], [1.56, 2.29, 9.58], [0.34, 0.46, 9.56], [0.8, 4.95, 9.94], [3.29, 6.51, 10.09], [0.88, 7.85, 10.09], [3.23, 0.03, 10.25], [2.78, 4.48, 10.52], [3.99, 2.72, 10.73], [0.85, 0.68, 11.69], [2.11, 8.28, 11.82], [1.66, 3.39, 12.16], [4.01, 4.93, 12.3], [1.58, 6.26, 12.31], [4.09, 7.82, 12.47], [4.54, 2.89, 12.8], [3.27, 1.12, 12.93], [1.58, 8.47, 13.9], [0.31, 6.7, 14.03], [0.76, 1.77, 14.36], [3.3, 3.34, 14.53], [0.86, 4.67, 14.52], [3.2, 6.21, 14.69], [2.74, 1.33, 15.01], [4.0, 8.92, 15.15], [0.86, 6.86, 16.1], [2.09, 5.1, 16.29], [1.64, 0.2, 16.55], [3.99, 1.75, 16.79], [1.57, 3.07, 16.72], [4.09, 4.66, 16.93], [4.5, 9.14, 17.25], [3.28, 7.31, 17.29], [1.6, 5.2, 18.43], [0.23, 3.41, 18.34], [0.75, 7.94, 18.73], [3.16, 0.03, 19.03], [0.75, 1.5, 19.04], [3.17, 3.02, 19.17], [2.71, 7.34, 19.27], [4.12, 5.81, 19.63], [2.26, 1.37, 30.94], [4.68, 3.7, 31.11], [4.69, 3.7, 27.87], [2.25, 1.36, 27.81], [2.27, 1.36, 24.6], [4.67, 3.73, 24.64], [4.76, 3.56, 21.47], [2.28, 1.36, 21.33], [2.26, 6.05, 30.94], [4.68, 8.39, 31.11], [4.69, 8.39, 27.87], [2.25, 6.05, 27.81], [2.25, 6.06, 24.6], [4.67, 8.39, 24.64], [4.67, 8.5, 21.44], [2.0, 6.04, 21.23]], "relaxed_positions_A": [[0.99, 3.73, 7.29], [2.15, 2.16, 7.63], [1.62, 6.48, 7.75], [4.05, 8.05, 7.89], [1.61, 0.14, 7.86], [4.1, 1.64, 7.99], [4.58, 6.13, 8.4], [3.38, 4.35, 8.41], [1.56, 2.29, 9.58], [0.34, 0.46, 9.56], [0.8, 4.95, 9.94], [3.29, 6.51, 10.09], [0.88, 7.85, 10.09], [3.23, 0.03, 10.25], [2.78, 4.48, 10.52], [3.99, 2.72, 10.73], [0.85, 0.68, 11.69], [2.11, 8.28, 11.82], [1.66, 3.39, 12.16], [4.01, 4.93, 12.3], [1.58, 6.26, 12.31], [4.09, 7.82, 12.47], [4.54, 2.89, 12.8], [3.27, 1.12, 12.93], [1.58, 8.47, 13.9], [0.31, 6.7, 14.03], [0.76, 1.77, 14.36], [3.28, 3.33, 14.52], [0.84, 4.65, 14.53], [3.2, 6.21, 14.68], [2.73, 1.31, 15.02], [4.01, 8.9, 15.14], [0.87, 6.85, 16.1], [2.1, 5.09, 16.26], [1.65, 0.17, 16.57], [4.01, 1.72, 16.76], [1.58, 3.06, 16.75], [4.1, 4.63, 16.91], [4.49, 9.1, 17.22], [3.3, 7.28, 17.32], [1.6, 5.23, 18.44], [0.24, 3.43, 18.36], [0.75, 7.94, 18.74], [3.17, 0.04, 19.02], [0.75, 1.52, 19.06], [3.17, 3.02, 19.14], [2.68, 7.32, 19.28], [4.12, 5.81, 19.62], [2.24, 1.35, 30.98], [4.66, 3.68, 31.15], [4.67, 3.68, 27.91], [2.23, 1.34, 27.86], [2.25, 1.33, 24.63], [4.67, 3.69, 24.68], [4.74, 3.53, 21.48], [2.27, 1.34, 21.37], [2.24, 6.03, 30.98], [4.66, 8.37, 31.15], [4.67, 8.37, 27.91], [2.23, 6.03, 27.86], [2.24, 6.03, 24.64], [4.67, 8.34, 24.67], [4.65, 8.46, 21.46], [2.02, 6.0, 21.26]], "largest_force_eV_per_A": 0.011}, "notes_on_the_results": {"warnings": ["LaSb has few states at its Fermi level, which its faces, strain or doping can therefore move, and it's calculated without spin–orbit coupling. On this k-mesh its slab shows a gap of 0.24 eV, within which that level is unsure, and the standard errors allow half of it."]}, "run_times": ["structure search with the learned potential PET-MAD and D3 (64 atoms): 160 s on 16 vCPUs (AMD EPYC).", "r²SCAN+rVV10 relaxation of a slab in our DFT code, 7 runs (16 to 64 atoms): 23 to 162 s each on 16 vCPUs (AMD EPYC, Intel Xeon).", "r²SCAN+rVV10 single point of a slab in our DFT code, 7 runs (16 to 64 atoms): 111 to 1,108 s each on 16 vCPUs (AMD EPYC, Intel Xeon)."]}